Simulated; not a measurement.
{"title": "Be dissolved in Ir", "series": ["Be in elemental metals, on the host's site", "Guests in Ir, on the host's site"], "method": "Plane-wave PAW DFT in our DFT code, in a neutral periodic cell of the ideal crystal, of fixed size, at 0 K, with no zero-point energy or spin–orbit coupling. The learned potential PET-OMat-S 1.0 proposed starting structures, and gives none of the values. r²SCAN relaxed them with quicker settings: a 2×2×2 k-mesh, a smearing of 0.2 eV, coarser grids, larger cores for a host's late metals, and plane waves that fade out around 390 eV. r²SCAN's energies are single points at those structures, on a 6×6×6 mesh (interpolated from a coarser one) with that cutoff at 570 eV and a search for lower electronic and magnetic states, and are extrapolated from a smearing of 0.1 eV to none. PBEsol, RPBE and optB86b-vdW gave single points on the coarse mesh, with spin only where r²SCAN has moments and with those structures stretched to each one's own lattice, and take r²SCAN's correction for the mesh.", "definitions": "A solution energy is that of putting one guest atom in the crystal, and is positive where that costs energy. The guest comes from hexagonal close-packed Be. A removed host atom joins the host. A relaxation volume is by how much the defect would swell a free crystal, from the cell's pressure. The strain energy is roughly what that swelling would take off the solution energy, and hasn't been taken off. A route's highest saddle includes the making of any vacancy, and so is its activation energy in equilibrium, along its easiest direction. Routes and sites that aren't listed aren't compared, and may be lower.", "known_errors": "These solution energies haven't been checked against measurements. In metals, solutes' activation energies by vacancies were on average 6% off the measured ones, and their differences 74%. That misses our mark for the differences. In tests, a final mesh 1.6 times as dense moved 9 solution energies by 0.03 eV on average (0.9% of their size, and 0.06 eV at most). Cells of twice the size moved 15 solution energies by 0.05 eV on average (1.4% of their size, and 0.19 eV at most). VASP in our DFT code's place moved 9 solution energies by 0.01 eV on average (0.3% of their size, and 0.03 eV at most).", "host": {"name": "Ir", "structure": "face-centred cubic", "space_group": "Fm-3m (225)", "r²SCAN lattice constants, Å": [3.845, 3.845, 3.845], "r²SCAN bulk modulus, GPa": 377, "supercell": "108 sites, at least 11.53 Å from their images"}, "sites": {"on the Ir site": {"solution energy, eV": {"r²SCAN": -0.28, "PBEsol": -0.28, "RPBE": -0.37, "optB86b-vdW": -0.26}, "agreement": "r²SCAN, PBEsol, RPBE and optB86b-vdW put it from -0.37 to -0.26 eV, a spread of 39% of r²SCAN's value.", "in r²SCAN": {"guest's nearest atoms' distances, Å": {"Ir": [2.68, 2.68, 2.68, 2.68, 2.69, 2.69, 2.69, 2.69, 2.69, 2.69, 2.69, 2.69]}, "guest's Bader charge, e": 1.63, "guest's Bader volume, Å³": 2.3, "guest's moment, μB": 0.0, "relaxation volume, Å³": -3.7, "those distances in the perfect crystal, Å": {"Ir": [2.72, 2.72, 2.72, 2.72, 2.72, 2.72, 2.72, 2.72, 2.72, 2.72, 2.72, 2.72]}, "guest's distance from the site, Å": 0.01, "largest move of a host atom, Å": 0.03, "strain energy of the fixed cell, eV": 0.01, "atoms around the guest (x y z from it, Å)": "Ir 0.00 1.90 1.89; Ir 1.90 0.00 1.89; Ir -1.90 0.00 1.89; Ir 0.00 -1.90 1.89; Ir 1.90 1.90 -0.01; Ir -1.90 1.90 -0.01; Ir 1.90 -1.90 -0.01; Ir -1.90 -1.90 -0.01; Ir 0.00 1.90 -1.91; Ir 1.90 0.00 -1.91; Ir -1.90 0.00 -1.91; Ir 0.00 -1.90 -1.91"}}}, "compared": {"each route's highest saddle over the guest on its lowest site, eV": {"by vacancies": {"r²SCAN": 3.5, "PBEsol": 3.86, "RPBE": 3.19, "optB86b-vdW": 3.53}}}, "run_times": ["r²SCAN relaxation of the perfect supercell, in our DFT code (108 atoms): 62 s on 16 vCPUs (AMD EPYC).", "r²SCAN single points at the full cutoff, on the fine mesh with a search for lower electronic states, and on the coarse mesh, in our DFT code (108 atoms): 1,034 s on 16 vCPUs (AMD EPYC).", "single points in PBEsol, RPBE, optB86b-vdW, in our DFT code (108 atoms): 226 s on 8 vCPUs (AMD EPYC).", "relaxations of a reference crystal or molecule in each functional, in our DFT code, 4 runs (1 to 2 atoms): 8 to 21 s each on 8 vCPUs (AMD EPYC).", "a search for single sites' forms with the learned potential PET-OMat-S 1.0, which only proposes structures (108 atoms): 59 s on 4 vCPUs (Intel Xeon).", "r²SCAN relaxations of one site, in our DFT code (108 atoms): 78 s on 8 vCPUs (AMD EPYC).", "r²SCAN single points at the full cutoff, on the fine mesh with a search for lower electronic states, and on the coarse mesh, in our DFT code (108 atoms): 47 s on one H100.", "single points in PBEsol, RPBE, optB86b-vdW, in our DFT code (108 atoms): 12 s on one H100."]}